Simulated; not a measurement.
{"formula": "Y3MgAg", "space_group": "Cmcm", "property": "relaxed structure and formation energy", "method": {"name": "r²SCAN", "program": "dft", "known_error": "On alloys and other crystals with few anions or none in our tests, it missed measured formation enthalpies by 0.05 eV per atom and volumes by 1.5% on average. Its competing phases and elements may have used any of our builds. Put on one zero, their energies agreed within 0.13 meV per atom in nine of ten, but about one magnetic run in fifty ended in another state."}, "notes": ["A learned potential took the relaxation's first steps, and DFT finished it. No distortion of lower symmetry was looked for, except any that an order of spins or orbitals brings, so the crystal may be unstable against one.", "The hull is built from a list of measured and predicted phases of these elements, in the same method. Most of those were relaxed by a learned potential and then loosely by DFT, which in a few left the potential's cell as it was.", "In our tests the cohesive energies of 22 transition metals missed by 0.4 eV per atom on average, and a compound carries its elements' errors in proportion.", "The states at the Fermi level are averaged over about 0.1 eV.", "A label such as Y1 counts that element's sites, in the structure's order.", "The formation energy is relative to hcp Y (ferromagnetic in r²SCAN, unlike the real metal; the moments lower that metal by about 40 meV per Y atom), hcp Mg and fcc Ag.", "Our list of phases has no other structure of this formula, so none was compared.", "r²SCAN can give a metal moments that are too large, or that the real one lacks, and can choose the wrong order."], "caution": "Some of these results are doubtful; see the notes after them.", "structure": {"cell": {"a": 5.219, "b": 20.123, "c": 5.203}, "sites": [["Y", "4c", 0, 0.0601, 0.25], ["Y", "4c", 0, 0.2494, 0.25], ["Y", "4c", 0, 0.4365, 0.25], ["Mg", "4c", 0, 0.8453, 0.25], ["Ag", "4c", 0, 0.6601, 0.25]], "relaxed_in": "r²SCAN", "before_relaxation": {"source": "a calculated one from the Alexandria database", "space_group": "Cmcm", "cell": {"a": 5.203, "b": 20.135, "c": 5.194}, "sites": [["Y", "4c", 0, 0.0592, 0.25], ["Y", "4c", 0, 0.2492, 0.25], ["Y", "4c", 0, 0.4362, 0.25], ["Mg", "4c", 0, 0.8459, 0.25], ["Ag", "4c", 0, 0.6621, 0.25]]}}, "values": {"formation_energy_eV_per_atom": -0.119, "energy_above_hull_meV_per_atom": 59, "cohesive_energy_eV_per_atom": 3.51, "band_gap_eV": 0.0, "states_at_fermi_level_per_eV_per_atom": 0.9, "unenhanced_sommerfeld_coefficient_mJ_per_K2_per_mol_of_atoms": 2.12, "density_g_per_cm3": 4.85, "volume_Å3_per_atom": 27.32, "magnetic_order": "ferromagnetic", "kind_of_order_is_decided_in_this_method": false, "net_moment_μB_per_formula_unit": 1.36, "dimensions_of_bonding": 3, "is_polar": false, "nearest_neighbours_Å": {"Y–Ag": 3.17, "Y–Mg": 3.19}, "neighbours": {"Y1": "2 Mg at 3.22 Å, 2 Ag at 3.30 Å and 8 Y (2 at 3.55, 2 at 3.60 and 4 at 3.69 Å)", "Y2": "4 Ag (2 at 3.17 and 2 at 3.18 Å), 4 Mg (2 at 3.22 and 2 at 3.25 Å) and 6 Y (4 at 3.68, 1 at 3.76 and 1 at 3.81 Å)", "Y3": "2 Mg at 3.19 Å, 2 Ag at 3.25 Å and 9 Y at 3.60 to 3.76 Å", "Mg": "8 Y (2 at 3.19, 4 at 3.22 and 2 at 3.25 Å) and 5 Ag (4 at 3.69 and 1 at 3.73 Å)", "Ag": "8 Y at 3.17 to 3.30 Å and 5 Mg (4 at 3.69 and 1 at 3.73 Å)"}, "lowest_mixture_of_other_formulas": [{"formula": "Y2Ag", "space_group": "Pnma", "share_of_atoms": 0.6, "formation_energy_eV_per_atom": -0.221, "structure_is_by_analogy": true}, {"formula": "YMg", "space_group": "Pm-3m", "share_of_atoms": 0.4, "formation_energy_eV_per_atom": -0.112, "structure_is_from": "the Materials Project"}], "energy_above_that_mixture_meV_per_atom": 59}, "notes_on_the_results": {"notes": ["Another state ties with parallel spins, which are shown by convention.", "The magnetic order is undecided, since the lowest states are too close to rank with confidence."]}, "run_times": {"relaxation_and_ground_state": ["The learned potential PET-MAD, first guess at the structure, which DFT may not use (10 atoms): 14 s on 4 vCPUs (AMD EPYC).", "r²SCAN single point, 8 runs (10 atoms): from 12 s (128 k-points, light settings) to 1.7 min (128 k-points, spin-polarised, light settings) on 4 vCPUs (AMD EPYC), summing to 5.8 min.", "r²SCAN single point, 17 runs (spin-polarised): from 12 s (10 atoms, 192 k-points, light settings) to 57 s (20 atoms, 96 k-points, light settings) on 16 vCPUs (AMD EPYC), summing to 9.7 min.", "r²SCAN relaxation, 2 runs (spin-polarised): 27 s (10 atoms, 144 k-points, 4 steps) and 45 s (20 atoms, 72 k-points, 5 steps) on 16 vCPUs (AMD EPYC).", "r²SCAN single point with band energies (10 atoms, 336 k-points, bands at 152 k-points, spin-polarised): 31 s on 16 vCPUs (AMD EPYC).", "Together these used 3.4 vCPU-hours."]}}